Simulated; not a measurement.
{"formula": "Li2PdSe2", "space_group": "Cmc2_1", "property": "band gap", "method": {"name": "HSE06, without phonons or spin–orbit coupling, but for the values that name the coupling", "program": "dft", "known_error": "In our tests on nine compounds of Pd, Pt or Ir without moments, none an oxide, fluoride or chloride, HSE06 missed the measured gap by 0.3 eV on average, either way."}, "notes": ["HSE06's band edges were sought on its k-mesh, at points where the ground state's bands lie at or near their edges, and where its own levels pointed to a narrower gap. So a place that symmetry doesn't fix is usually taken from those bands, and is only rough.", "Coordinates of k are in the reciprocal axes of the conventional cell."], "caution": "The crystal's structure or ground state is in some doubt; see the notes after the results.", "structure": {"cell": {"a": 3.669, "b": 8.917, "c": 11.981}, "sites": [["Li", "4a", 0, 0.0684, 0], ["Li", "4a", 0, 0.3453, 0.2556], ["Pd", "4a", 0, 0.3613, 0.8497], ["Se", "4a", 0, 0.0559, 0.2242], ["Se", "4a", 0, 0.2199, 0.4754]], "relaxed_in": "r²SCAN", "starting_structure": "a guess, made by putting other elements into another crystal's structure, and relaxing or resizing it with learned potentials"}, "values": {"band_gap_eV": 1.35, "gap_type": "indirect", "valence_top_at": "zone-boundary point k = (0, 1, 0)", "conduction_bottom_at": "near k = (0.25, 0, 0)", "least_direct_gap_eV": 1.96, "least_direct_gap_at": "near k = (0.23, 0, 0)", "band_gap_with_spin_orbit_eV": 1.34}, "ground_state": {"method": "r²SCAN", "program": "dft", "energy_above_hull_meV_per_atom": 70, "band_gap_eV": 0.69, "magnetic_order": "none"}, "notes_on_the_results": {"notes": ["The gap with spin–orbit coupling is HSE06's, less the 0.01 eV that the coupling takes from the gap in r²SCAN on this structure.", "The remaining notes are on the crystal's structure and ground state.", "The crystal's relaxation moved far from the starting structure."]}, "run_times": {"this_property": ["HSE06 single point with band energies (10 atoms, 96 k-points, bands at 3 k-points): 19 s on 16 vCPUs (AMD EPYC).", "r²SCAN+SOC single point with band energies (10 atoms, 96 k-points, with a search for the band edges over many further k-points): 46 s on 16 vCPUs (Intel Xeon).", "Together these used 17 vCPU-minutes.", "Of these, the runs added for a study of the band edges with spin–orbit coupling (methods run: r²SCAN+SOC) used 12 vCPU-minutes.", "A calculation may also rest on runs that weren't added for it."]}}